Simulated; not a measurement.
{"formula": "Zr3Ti13", "space_group": "Amm2", "property": "optical response and colour of a metal", "method": {"name": "r²SCAN", "program": "dft", "known_error": "In our tests on 21 metals, its reflectance near 633 nm missed the measured one by 4 percentage points in the median, but by 19 to 28 in copper, TiN and AuAl₂, and in an earlier test by 38 in VN."}, "notes": ["The spectrum is that of independent particles, without local fields or spin–orbit coupling. The free electrons' damping isn't calculated, but taken as 0.1 eV. The transitions between bands are smeared by 0.1 eV, and their lifetimes, which would smooth peaks and dips, are left out.", "A reflectance is a flat surface's at normal incidence, and the colour is that of its mirror reflection in daylight. They and ε are means over polarisations. The film is free-standing and has that mean ε, and the sunlight is AM1.5G. The sphere is far smaller than the wavelength, and a value for a range is a mean over photon energy.", "The lowest plasmon is taken as the first energy at which ε₁ rises through zero with an ε₂ under 2, or under 5 if that zero is sharp. The strongest peak of energy loss can lie far higher. Over 8 eV ε₁ often grazes zero, so the plasmon can be many eV wide, and another zero could have counted. Its energy hasn't been tested against measurement."], "structure": {"cell": {"a": 6.003, "b": 9.493, "c": 10.371}, "sites": [["Zr", "2a", 0, 0, 0], ["Zr", "4c", 0.2545, 0, 0.2614], ["Ti", "2a", 0, 0, 0.51], ["Ti", "2b", 0.5, 0, 0.0016], ["Ti", "2b", 0.5, 0, 0.5096], ["Ti", "4c", 0.2511, 0, 0.7488], ["Ti", "4d", 0, 0.2449, 0.8346], ["Ti", "4e", 0.5, 0.2398, 0.8419], ["Ti", "8f", 0.2554, 0.2445, 0.5866]], "relaxed_in": "r²SCAN", "starting_structure": "a calculated one from the Alexandria database"}, "values": {"unscreened_plasma_energy_of_free_electrons_eV": 3.17, "least_unscreened_plasma_energy_over_polarisations_eV": 3.03, "polarisation_of_plasmon_and_onset": "none, as they are those of the mean ε", "lowest_plasmon_eV": 9.32, "interband_onset_eV": null, "reflectance_percent": {"450 nm": 59, "550 nm": 61, "633 nm": 63, "650 nm": 63}, "permittivity_at_633_nm": {"ε1": -1.8, "ε2": 31}, "interband_ε2": {"0.5 eV": 52, "0.75 eV": 57, "1 eV": 43, "1.25 eV": 36, "1.5 eV": 33, "2 eV": 31, "3 eV": 16, "5 eV": 6.0}, "plasmonic_quality_−ε1/ε2_at_633_nm": 0.06, "colour_CIELAB": {"L*": 83, "a*": 1, "b*": 3, "C*": 3}, "sunlight_absorbed_by_an_opaque_piece_percent": 38, "daylight_through_a_10_nm_film_percent": 16, "width_of_hyperbolic_range_eV": 0.0, "absorption_of_a_small_sphere_in_water_um2_per_um3": {"400 to 700 nm": 12, "700 to 1350 nm": 3.8}, "mean_interband_ε2_from_800_to_2500_nm": 44}, "ground_state": {"method": "r²SCAN", "program": "dft", "energy_above_hull_meV_per_atom": 56, "magnetic_order": "none"}, "notes_on_the_results": {"notes": ["The free electrons' plasma energy is 3.17 eV (3.3 along a, 3.2 along b and 3.0 along c). The mean ε₁ first rises through zero at 0.49 eV, but with an ε₂ of 59 that is too damped to count as a plasmon. The lowest zero that is sharp, or has little loss, is the plasmon at 9.32 eV.", "The mean ε₂ of the transitions between bands is already over 1 at 0.3 eV, the lowest energy that is looked at, so no onset is given. A clear window, in which it stays under 1 just above the plasmon, is looked for only where the plasmon lies under 5 eV.", "At 633 nm, by axis, ε is 4.0 + 34i along a, −15 + 26i along b and 5.3 + 34i along c. Depending on the polarisation, it reflects 60% along a, 70% along b and 60% along c, a contrast of 10 points.", "The absorption of a small sphere of it in water has no strong, clear peak between 0.5 and 5 eV, but rises to 70 μm² per μm³ by 5 eV. The sphere's plasmon needs ε₁ near −3.5 and a small ε₂.", "From 0.66 eV to 2.06 eV, ε₁ is negative for one polarisation and positive for another, and that is the widest of several such stretches. But to count as hyperbolic it has to be larger in size than ε₂ in both, and no such range is 0.05 eV wide. Within that stretch it comes nearest at 0.87 eV, where ε is 13 + 43i along a, −21 + 67i along b and 13 + 41i along c."]}, "run_times": {"this_property": ["r²SCAN single point with independent-particle optics (16 atoms, 200 k-points, 100-point k-mesh for the optics, 266 bands, k·p interpolation between the k-points): 6.2 min on 4 vCPUs (Intel Xeon)."]}}